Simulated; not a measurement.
{"formula": "NiGaSi", "space_group": "P4/nmm", "property": "relaxed structure and formation energy", "method": {"name": "r²SCAN", "program": "dft", "known_error": "On alloys and other crystals with few anions or none in our tests, it missed measured formation enthalpies by 0.05 eV per atom and volumes by 1.5% on average. Its competing phases and elements may have used any of our builds. Put on one zero, their energies agreed within 0.13 meV per atom in nine of ten, but about one magnetic run in fifty ended in another state."}, "notes": ["A learned potential took the relaxation's first steps, and DFT finished it. No distortion of lower symmetry was looked for, except any that an order of spins or orbitals brings, so the crystal may be unstable against one.", "The hull is built from a list of measured and predicted phases of these elements, in the same method. Most of those were relaxed by a learned potential and then loosely by DFT, which in a few left the potential's cell as it was.", "In our tests the cohesive energies of 22 transition metals missed by 0.4 eV per atom on average, and a compound carries its elements' errors in proportion.", "The states at the Fermi level are averaged over about 0.1 eV.", "The formation energy is relative to ferromagnetic fcc Ni, α-Ga and diamond Si."], "values": {"formation_energy_eV_per_atom": -0.376, "energy_above_hull_meV_per_atom": 0, "cohesive_energy_eV_per_atom": 4.43, "band_gap_eV": 0.0, "states_at_fermi_level_per_eV_per_atom": 0.3, "unenhanced_sommerfeld_coefficient_mJ_per_K2_per_mol_of_atoms": 0.7, "density_g_per_cm3": 6.28, "volume_Å3_per_atom": 13.8, "magnetic_order": "none", "dimensions_of_bonding": 3, "is_polar": false, "nearest_neighbours_Å": {"Ni–Si": 2.3, "Ni–Ga": 2.46}, "neighbours": {"Ni": "4 Si at 2.30 Å and 4 Ga at 2.46 Å", "Ga": "4 Ni at 2.46 Å, 4 Ga at 2.73 Å and 2 Si at 2.77 Å", "Si": "4 Ni at 2.30 Å, 4 Si at 2.73 Å and 2 Ga at 2.77 Å"}, "shortest_distances_of_other_pairs_Å": {"Ni–Ni": 3.7}, "lowest_mixture_of_other_formulas": [{"formula": "Ni2GaSi3", "space_group": "P-4m2", "share_of_atoms": 0.651, "formation_energy_eV_per_atom": -0.38, "structure_is_from": "our own calculations"}, {"formula": "Ni3Ga7", "space_group": "R-3m", "share_of_atoms": 0.233, "formation_energy_eV_per_atom": -0.337, "structure_is_from": "our own calculations"}, {"formula": "Ni6Ga8Si", "space_group": "R-3", "share_of_atoms": 0.116, "formation_energy_eV_per_atom": -0.429, "structure_is_by_analogy": true}], "energy_above_that_mixture_meV_per_atom": 0}, "structure": {"origin_choice": 2, "cell": {"a": 3.866, "c": 5.54}, "sites": [["Ni", "2c", 0.25, 0.25, 0.2748], ["Ga", "2a", 0.75, 0.25, 0], ["Si", "2b", 0.75, 0.25, 0.5]], "relaxed_in": "r²SCAN", "before_relaxation": {"source": "a guess, made by putting other elements into another crystal's structure, and relaxing or resizing it with learned potentials", "space_group": "P4/nmm", "origin_choice": 2, "cell": {"a": 3.871, "c": 5.506}, "sites": [["Ni", "2c", 0.25, 0.25, 0.2738], ["Ga", "2a", 0.75, 0.25, 0], ["Si", "2b", 0.75, 0.25, 0.5]]}}, "notes_on_the_results": {"notes": ["Another structure of this formula, one from Alexandria in space group F-43m, lies 23 meV per atom above the crystal.", "The relaxed crystal is itself among the listed phases, one built by analogy with a form of PtGaSi.", "No lower state came from starting with parallel spins."]}, "run_times": {"relaxation_and_ground_state": ["The learned potential PET-OMat, first guess at the structure, which DFT may not use (6 atoms): 8 s on 4 vCPUs (AMD EPYC).", "r²SCAN single point, 5 runs (6 atoms): from 6 s (392 k-points, light settings) to 9 s (392 k-points, spin-polarised, light settings) on 4 vCPUs (AMD EPYC), summing to 39 s.", "r²SCAN relaxation (6 atoms, 490 k-points, 6 steps): 13 s on 4 vCPUs (AMD EPYC).", "r²SCAN relaxation (6 atoms, 972 k-points, 5 steps): 8 s on 16 vCPUs (AMD EPYC).", "r²SCAN single point with band energies (6 atoms, 490 k-points, bands at 224 k-points): 10 s on 4 vCPUs (AMD EPYC).", "Together these used 6.8 vCPU-minutes."]}}